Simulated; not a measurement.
{"formula": "SrCN2", "space_group": "R-3m", "property": "the gap and the moments in a hybrid functional", "method": {"name": "a hybrid functional, starting from the crystal as relaxed in r²SCAN", "program": "dft", "settings": {"hybrid": "PBE0"}, "run_in": "PBE0", "as_run": ["The DFT code calculated the crystal as relaxed in r²SCAN, with no atom moved, in PBE0, which has 25% exact exchange at every range, with the rest of exchange and correlation from PBE."], "in_general": "Bands and any moments are made self-consistent in the hybrid from the ground state's magnetic order, with atoms held and without spin–orbit coupling. The less a crystal screens, the more exact exchange it needs. In our tests against 125 nonmagnetic solids' measured gaps, HSE06 was mostly nearer where PBE0 gave under 5 eV, which averaged 0.5 too wide. PBE0 was nearer above. Beyond 6.5 eV both fell short. The DFT code gives the levels and the moments, and our own scripts find the band edges among them."}, "notes": ["The DFT code calculated the crystal as relaxed in r²SCAN, with no atom moved, in PBE0, which has 25% exact exchange at every range, with the rest of exchange and correlation from PBE."], "values": {"band_gap_by_PBE0_in_eV": 5.12}, "structure": {"cell": {"a": 3.973, "c": 15.095}, "sites": [["Sr", "3a", 0, 0, 0], ["C", "3b", 0, 0, 0.5], ["N", "6c", 0, 0, 0.4185]], "relaxed_in": "r²SCAN", "starting_structure": "a measured one from the Crystallography Open Database"}, "notes_on_the_results": {"notes": ["Band gap (PBE0): 5.12 eV, indirect, from the zone-boundary point k = (0, 0, 1.5) to Γ. The least direct gap is 6.12 eV, at a point near k = (0.02, 0, 0.67). r²SCAN's own gap is 3.55 eV, and its least direct gap is 4.50 eV. Here k is in the reciprocal axes of the conventional cell."]}, "run_times": {"this_calculation": ["PBE0 single point with band energies (4 atoms, 108 k-points, bands at 3 k-points): 12 s on 16 vCPUs (Intel Xeon)."]}}